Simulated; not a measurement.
{"formula": "NbCo4Ag", "space_group": "F-43m", "property": "plasma frequency and Fermi velocity", "method": {"name": "r²SCAN", "program": "The DFT code and BoltzTraP2 26.3.1", "known_error": "In our tests on 28 metals, its plasma frequencies missed the measured ones by 13% in the median and were mostly too high, most of all in the magnets Fe and FeSn, at 1.7 and 2.6 times the measured."}, "notes": ["BoltzTraP2 interpolated the bands from 220 irreducible k-points. The sums over the Fermi surface are at 300 K, without spin–orbit coupling. The plasma frequency is Drude's, unscreened. All electrons are taken to have one mean free path λ, which isn't calculated. Correlations that make electrons heavier are left out.", "These are the figures of the magnetic order that is given, and can change much with that order.", "The remaining notes are on the crystal's structure and ground state.", "r²SCAN puts the magnetic metals Cr, Fe and Co too low in energy beside many of their compounds, so one that has been made can seem unstable, most of all where that element is among its competing phases.", "r²SCAN can give a metal moments that are too large, or that the real one lacks, and can choose the wrong order."], "values": {"plasma_frequency_eV": 3.35, "rms_fermi_velocity_1e5_m_per_s": 2.37, "resistivity_times_mean_free_path_1e-16_ohm_m2": 11.3, "spin_polarisation_of_current_percent": -8}, "structure": {"cell": {"a": 6.757}, "sites": [["Nb", "4a", 0, 0, 0], ["Co", "16e", 0.6256, 0.6256, 0.6256], ["Ag", "4c", 0.25, 0.25, 0.25]], "relaxed_in": "r²SCAN", "starting_structure": "a calculated one from the Alexandria database"}, "ground_state": {"method": "r²SCAN", "program": "dft", "energy_above_hull_meV_per_atom": 114, "magnetic_order": "ferrimagnetic"}, "notes_on_the_results": {"notes": ["The mean plasma frequency is 2.28 eV for the majority spin and 2.46 eV for the minority spin, which add in squares. In these sums the two spins have 0.16 and 0.82 states per eV and atom, with root-mean-square velocities of 3.99 and 1.90 × 10⁵ m/s. With one relaxation time, the current's spin polarisation is 8%, in favour of the minority spin."]}, "run_times": {"this_property": ["r²SCAN single point with band energies, 2 runs (6 atoms, 12×12×12 k-mesh, spin-polarised): 41 s (bands at 104 k-points) and 50 s (bands at 45 k-points) on 4 vCPUs (Intel Xeon).", "r²SCAN single point with band energies, 3 runs (6 atoms, 12×12×12 k-mesh, spin-polarised): from 24 s (bands at 220 k-points) to 42 s (bands at 320 k-points) on 16 vCPUs (Intel Xeon), summing to 94 s.", "BoltzTraP2, band interpolation and Boltzmann transport, 3 runs (6 atoms, 11 bands): from 8 s (220 irreducible k-points) to 10 s (104 irreducible k-points) on 4 vCPUs (AMD EPYC), summing to 28 s.", "Together these used 33 vCPU-minutes."]}}